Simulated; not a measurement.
{"title": "Selective deposition: H₂ [hydrogen] on what MoCl₅ [molybdenum pentachloride] leaves on Cu₂O(100) with 5.6 bridging OH per nm² (a model of copper's native oxide)", "notation": "A star marks what is bound to the surface. Where an atom is called the face's, it may be the fragment's.", "series": [{"series": "Selective deposition: H₂ [hydrogen] on what MoCl₅ [molybdenum pentachloride] leaves on each surface", "what_changes": "the surface"}, {"series": "Selective deposition: H₂ [hydrogen] on what each precursor leaves on Cu₂O(100) with 5.6 bridging OH per nm² (a model of copper's native oxide)", "what_changes": "the precursor"}, {"series": "Selective deposition: each co-reactant on what MoCl₅ [molybdenum pentachloride] leaves on Cu₂O(100) with 5.6 bridging OH per nm² (a model of copper's native oxide)", "what_changes": "the co-reactant"}], "method": {"slab": "The slab was cut from the bulk crystal, with 4 planes of Cu, and an H on each outer O of both sides, so that every Cu is Cu(I) with two bonds. The whole slab was relaxed, and its lower half then held. Three anneals of 1.5 ps from 550 K in r²SCAN+rVV10 found no lower form. It carries the product of the fastest first reaction that was found, O–H* + MoCl₅ → O–MoCl₄* + HCl. For this record DFT relaxed all but the 56 held atoms of the slab's 124 (Cu₆₄MoH₁₅O₄₀Cl₄), in a periodic cell of 11.96 by 11.96 Å at 90° (1.43 nm²) that is 27.5 Å high.", "dft": "Plane-wave PAW DFT, with a cutoff of 540 eV (around which the plane waves fade out), the Γ point alone, Gaussian smearing of 0.01 eV and a dipole correction. Each gas is one molecule in a box, at the same cutoff. Structures were converged on r²SCAN+rVV10's own forces, to 0.03 eV/Å unless a doubt says otherwise, by our optimiser, in which a learned potential only chooses the next point. Each energy is then a single point with a search for lower electronic states, magnetic ones included. The values in HSE06-D3(BJ), optB88-vdW and rev-vdW-DF2 are such single points on r²SCAN+rVV10's structures, and not those methods' own minima or saddles. ωB97M-V was run only where r²SCAN+rVV10 gives the slab a gap of over 1.2 eV in all the states concerned.", "search_for_poses": "The bound state is the lowest unreacted one that the searches for reactions met, so only places near the reacting sites were tried.", "search_for_reactions": "The sorts of reaction were chosen by rule, from the molecule's groups and the face's sites. Each was searched with the potential PET-MAD (PET-MAD-S 1.6, learned from r²SCAN without spin), with D3(BJ) added, from many docked starts at a few sites of each kind, by climbing from half-made bonds and by driving them. A second search with a learned potential proposed further paths. DFT followed the likeliest paths of the likeliest sorts, going by their tops and by how firmly their products are held. A product is its own path's, and a lower one may lie at another site. A saddle has a negative curvature in DFT, and was followed down on both sides. No barrier was searched for between the gas, the bound state and a path's own start. A lower path, or another reaction altogether, may exist.", "warnings": "The optimiser's points go through the program's interface for dynamics, which can warn of a trajectory's energy whenever the search jumps to an unrelated structure. A real change of electronic state at a given structure shows against its single point, and is then listed as a doubt.", "states": "All of these are r²SCAN+rVV10's, unless a key names another method. An atom's number is its place in the cell, and a bonded neighbour is any atom within about 1.3 times the sum of the covalent radii, which at a saddle can be a mere contact. Energies count from the surface before the step, with any arriving gas far away. An imaginary wavenumber is from DFT's curvature along a direction that the optimiser's model gave, so its size is a lower limit. Atoms' moments are Hirshfeld's. A slab's gap and edges are those of the whole thin slab at its k-points, surface states and underside included, so they aren't the material's own. Where a molecule has no bound empty level, its LUMO is a state of its box. The dipole is the whole cell's, and is positive where its positive end is on top. Lists of vibrations hold the other atoms still, and so can give a smaller imaginary one. Positions are those of the molecule and the atoms that hold it, with the vacuum along +z."}, "known_errors": ["This method's transition states missed our check against measurements: r²SCAN+rVV10 put 18 of 19, mostly of small molecules on silicon and metals, lower against the gas than experiments do, and was off by 0.38 eV on average (76% of their mean size, or 3.7 decades in a rate at 250 °C), and rev-vdW-DF2 by 0.30 eV (59%). A second check judged r²SCAN+rVV10's mean errors by pass marks that we fixed beforehand. Its measurements are mostly of small molecules, and its desorptions mostly of weakly bound ones, near 200 K. The 55 free-energy barriers to desorption from metals were 22% off, mostly too high, which passes, but is no better than guessing one value for all (rev-vdW-DF2 was 30% off, mostly too low, and misses). Without Au and Ag r²SCAN+rVV10's error is 32%, which would miss. The 31 on bare oxides and graphite were 18% off, which passes (rev-vdW-DF2 was 29% off, and misses). The 20 prefactors of desorption were 1.5 decades off, mostly too high, which only just passes, but is no better than guessing one value for all. The 16 free-energy barriers to a first reaction on metals were 26% off, mostly too low, which misses (rev-vdW-DF2 was 26% off, mostly too low, and misses). The 14 free-energy barriers to a layer's decomposition on metals were 51% off, mostly too high, which misses, and is no better than guessing one value for all (rev-vdW-DF2 was 50% off, and misses). The worst was four times too high, in a perfect layer that left its fragments no free site, and 3 more layers gave no value. The 10 chances that a precursor reacts at a collision were 4.2 decades off, too high in 8, which misses, and is no better than guessing one value for all (rev-vdW-DF2 was 4.0 decades off, too high in 8, and misses). About half of those references are our estimates from the dose that saturates a face, whereas the calculation is for its best site. The 12 chances that H₂ or CH₄ reacts at a collision with a metal were 1.6 decades off, too high in 12, which passes (rev-vdW-DF2 was 1.0 decades off, too high in 10, and passes). The 43 full layers' densities were 27% off, which misses. On metals the outcome was right for 42 of 43 molecules that react on heating, and 18 of 27 that leave whole, which misses. Another 5 of its slowest cases hadn't ended. No rate was checked for a precursor of Mo, Ru or Hf, on a native oxide, or for any precursor on a layer.", "In r²SCAN+rVV10, 39 bound states moved by 0.02 eV on average (1% of the binding), and by 0.2 eV at most. The tops of 34 fastest reactions moved by 0.11 eV (11% of the barrier): four were lower by 0.1 to 0.5 eV, and three were higher, the worst by 0.8 and 1.2 eV. Once a slower reaction's top fell by 0.5 eV, which made it the fastest. Both searches share their potentials and their rules for sites, so they can miss the same path.", "Outside the rates, energies are electronic ones, extrapolated to no smearing, with no zero-point, thermal or entropy terms and no spin–orbit coupling. They hold for this slab and coverage, and the slab's size wasn't varied for this case.", "The face is one ideal slab, without steps, defects or impurities other than any that its description names, and it carries one such molecule in each cell.", "These are calculated steps on ideal slabs, and no forecast of whether or where a film grows, even where the methods agree. A rule that we built on such steps called 22 of 50 published cases of selective deposition rightly (44%), where always saying “no selectivity” gets 25."], "doubts": ["A real native oxide is disordered, can have Cu(II) at its top, and has the metal beneath it. This slab has none of those, and no Cu that lacks a bond."], "binding": {"value": {"quantity": "adsorption energy, which is negative where it binds. With its sign turned it's the barrier to desorption, if none lies in the way of adsorption", "eV": {"r²SCAN+rVV10": -0.13, "HSE06-D3(BJ)": -0.1, "optB88-vdW": -0.06, "rev-vdW-DF2": -0.03}, "agreement": "The slab's 4 methods with dispersion agree on the sign, and span 0.10 eV, or 77% of r²SCAN+rVV10's value."}, "held_by": "no bond or hydrogen bond, going by distances", "shortest_distances_Å": {"its H to the face's Mo": 2.26}, "states": {"the surface alone": {"bonded_neighbours_Å": {"Mo120": "O97 1.85, Cl124 2.27, Cl121 2.31, Cl122 2.46, Cl123 2.46"}, "bader_charges_e": {"Mo120": 1.97}, "moments_muB": {"cell": 1.0, "Mo120": 1.62}, "gap_eV": {"r²SCAN+rVV10": 0.11, "HSE06-D3(BJ)": 0.42}, "band_edges_from_the_vacuum_eV": {"r²SCAN+rVV10": {"highest_filled": -5.38, "lowest_empty": -5.28}, "HSE06-D3(BJ)": {"highest_filled": -6.08, "lowest_empty": -5.66}}, "dipole_e_Å": -0.97}, "the free molecule": {"bonded_neighbours_Å": {"H125": "H126 0.74", "H126": "H125 0.74"}, "bader_charges_e": {"H125": 0.0, "H126": 0.0}, "homo_lumo_gap_eV": {"r²SCAN+rVV10": 10.91, "HSE06-D3(BJ)": 11.49}}, "the bound molecule": {"bonded_neighbours_Å": {"Mo120": "O97 1.84, Cl124 2.33, Cl121 2.36, Cl123 2.45, Cl122 2.45", "H125": "H126 0.76", "H126": "H125 0.76"}, "bader_charges_e": {"Mo120": 1.97, "H125": 0.01, "H126": 0.01, "sum over the atoms from the gas": 0.02}, "moments_muB": {"cell": 1.0, "Mo120": 1.66}, "gap_eV": {"r²SCAN+rVV10": 0.1, "HSE06-D3(BJ)": 0.42}, "dipole_e_Å": -0.74}}, "vibrations": {"method": "r²SCAN+rVV10, harmonic, with imaginary wavenumbers written as negative", "moving_atoms": "H2", "zero_point_energy_less_the_reactants_eV": 0.11, "wavenumbers_per_cm": [4162, 918, 477, 363, 248, 99]}, "positions_Å": "O97 2.93 5.98 14.61; Mo120 2.87 5.98 16.45; Cl121 0.53 5.98 16.78; Cl122 2.87 3.52 16.49; Cl123 2.87 8.43 16.49; Cl124 5.14 5.98 16.96; H125 3.14 5.97 18.70; H126 2.39 5.99 18.67"}, "notes_on_the_binding": ["HSE06-D3(BJ)'s values are less sure, since the program warned of the surface alone and the bound molecule (gap may close)."], "reactions": [{"sort": "transfer of its hydrogen to the fragment's Cl", "equation": "MoCl₄* + H₂ → MoHCl₃* + HCl", "reacting_bonds": {"where_the_path's_search_began": "at the grafted Mo, with the molecule's hydrogen going straight to the Cl", "bonds_to_form": ["H126–Cl121", "Mo120–H125"], "bonds_to_break": ["H125–H126"], "bonds_free_to_break_or_stay": ["Mo120–Cl121"]}, "outcome": "One saddle was found on the path. Another proposed path has a saddle 0.22 eV lower in r²SCAN+rVV10, but was passed over, as its product was poorer or its other stages higher or not found.", "values": [{"quantity": "barrier, from the bound molecule to the highest saddle", "eV": {"r²SCAN+rVV10": 1.21, "HSE06-D3(BJ)": 1.19, "optB88-vdW": 1.21, "rev-vdW-DF2": 1.18}, "agreement": "The slab's 4 methods with dispersion span 0.03 eV, or 2% of r²SCAN+rVV10's value."}, {"quantity": "energy of the highest saddle, from the reactants apart", "eV": {"r²SCAN+rVV10": 1.08, "HSE06-D3(BJ)": 1.09, "optB88-vdW": 1.15, "rev-vdW-DF2": 1.15}, "agreement": "The slab's 4 methods with dispersion agree on the sign, and span 0.07 eV, or 6% of r²SCAN+rVV10's value."}, {"quantity": "reaction energy with all the products on the surface, from the reactants apart", "eV": {"r²SCAN+rVV10": 1.04, "HSE06-D3(BJ)": 0.96, "optB88-vdW": 1.07, "rev-vdW-DF2": 1.07}, "agreement": "The slab's 4 methods with dispersion agree on the sign, and span 0.11 eV, or 11% of r²SCAN+rVV10's value."}, {"quantity": "reaction energy with the by-product in the gas, from the reactants apart", "eV": {"r²SCAN+rVV10": 1.4, "HSE06-D3(BJ)": 1.3, "optB88-vdW": 1.37, "rev-vdW-DF2": 1.31}, "agreement": "The slab's 4 methods with dispersion agree on the sign, and span 0.10 eV, or 7% of r²SCAN+rVV10's value."}, {"quantity": "desorption energy of the by-product, which includes the surface's relaxation afterwards, with no barrier searched for", "eV": {"r²SCAN+rVV10": 0.36, "HSE06-D3(BJ)": 0.34, "optB88-vdW": 0.3, "rev-vdW-DF2": 0.24}, "agreement": "The slab's 4 methods with dispersion agree on the sign, and span 0.12 eV, or 33% of r²SCAN+rVV10's value."}], "notes": ["HSE06-D3(BJ)'s values are less sure, since the program warned of the surface before the step, the path's start, the saddle, the path's end and the surface after the step (gap may close)."], "states": [{"state": "the path's start", "is": "a minimum", "energy_eV": -0.13, "lengths_Å": {"H126–Cl121": 2.65, "Mo120–H125": 2.26, "H125–H126": 0.76, "Mo120–Cl121": 2.36}, "bonded_neighbours_Å": {"Mo120": "O97 1.84, Cl124 2.33, Cl121 2.36, Cl123 2.45, Cl122 2.45", "Cl121": "Mo120 2.36", "H125": "H126 0.76", "H126": "H125 0.76"}, "bader_charges_e": {"Mo120": 1.97, "Cl121": -0.6, "H125": 0.01, "H126": 0.01, "sum over the atoms from the gas": 0.02}, "moments_muB": {"cell": 1.0, "Mo120": 1.66}, "gap_eV": {"r²SCAN+rVV10": 0.1, "HSE06-D3(BJ)": 0.42}, "dipole_e_Å": -0.74}, {"state": "the saddle", "is": "a saddle", "energy_eV": 1.08, "lengths_Å": {"H126–Cl121": 1.49, "Mo120–H125": 1.79, "H125–H126": 1.05, "Mo120–Cl121": 3.3}, "angles_deg": {"H125–H126–Cl121": 174, "Mo120–Cl121–H126": 35, "H126–H125–Mo120": 101, "Cl121–Mo120–H125": 50}, "imaginary_wavenumber_per_cm": 114, "bonded_neighbours_Å": {"Mo120": "H125 1.79, O97 1.85, Cl124 2.27, Cl122 2.43, Cl123 2.43", "Cl121": "H126 1.49", "H125": "Mo120 1.79", "H126": "Cl121 1.49"}, "bader_charges_e": {"Mo120": 1.9, "Cl121": -0.52, "H125": -0.32, "H126": 0.32}, "moments_muB": {"cell": 1.0, "Mo120": 1.63}, "gap_eV": {"r²SCAN+rVV10": 0.11, "HSE06-D3(BJ)": 0.43}, "dipole_e_Å": -0.75}, {"state": "the path's end", "is": "a minimum", "energy_eV": 1.04, "lengths_Å": {"H126–Cl121": 1.35, "Mo120–H125": 1.73, "H125–H126": 1.36, "Mo120–Cl121": 3.76}, "bonded_neighbours_Å": {"Mo120": "H125 1.73, O97 1.85, Cl124 2.28, Cl123 2.43, Cl122 2.43", "Cl121": "H126 1.35", "H125": "Mo120 1.73", "H126": "Cl121 1.35"}, "bader_charges_e": {"Mo120": 1.87, "Cl121": -0.42, "H125": -0.34, "H126": 0.34}, "moments_muB": {"cell": 1.0, "Mo120": 1.62}, "gap_eV": {"r²SCAN+rVV10": 0.11, "HSE06-D3(BJ)": 0.43}, "dipole_e_Å": -0.79}, {"state": "the surface after the step", "is": "a minimum", "lengths_Å": {"Mo120–H125": 1.69}, "bonded_neighbours_Å": {"Mo120": "H125 1.69, O97 1.85, Cl124 2.29, Cl123 2.44, Cl122 2.44", "H125": "Mo120 1.69"}, "bader_charges_e": {"Mo120": 1.85, "H125": -0.29}, "moments_muB": {"cell": 1.0, "Mo120": 1.57}, "gap_eV": {"r²SCAN+rVV10": 0.12, "HSE06-D3(BJ)": 0.44}, "band_edges_from_the_vacuum_eV": {"r²SCAN+rVV10": {"highest_filled": -5.18, "lowest_empty": -5.06}, "HSE06-D3(BJ)": {"highest_filled": -5.86, "lowest_empty": -5.42}}, "dipole_e_Å": -0.8}, {"state": "the leaving gas", "is": "a molecule of HCl", "lengths_Å": {"H126–Cl121": 1.28}, "bonded_neighbours_Å": {"Cl121": "H126 1.28", "H126": "Cl121 1.28"}, "bader_charges_e": {"Cl121": -0.29, "H126": 0.29}, "homo_lumo_gap_eV": {"r²SCAN+rVV10": 7.77, "HSE06-D3(BJ)": 8.29}}], "vibrations_at_its_top": {"method": "r²SCAN+rVV10, harmonic, with imaginary wavenumbers written as negative", "moving_atoms": "H2Cl2Mo", "zero_point_energy_less_the_reactants_eV": 0.07, "wavenumbers_per_cm": [1701, 1386, 933, 831, 752, 431, 397, 275, 194, 103, 89, 79, 64, 59, -94]}, "positions_Å": {"the saddle": "O97 2.74 5.98 14.73; Mo120 3.20 5.98 16.53; Cl121 -0.10 5.98 16.55; Cl122 3.03 3.55 16.61; Cl123 3.03 8.40 16.61; Cl124 5.45 5.98 16.81; H125 2.04 5.98 17.90; H126 1.12 5.97 17.40", "the surface after the step": "O97 2.47 5.98 14.79; Mo120 3.31 5.98 16.45; Cl122 3.15 3.54 16.53; Cl123 3.16 8.41 16.53; Cl124 5.58 5.97 16.79; H125 2.21 5.98 17.73"}}], "rates": {"about": "Rates are by transition-state theory, from each named method's energies on r²SCAN+rVV10's structures, with a value for each temperature. The spread is the range of the methods' logarithms. rev-vdW-DF2 and optB88-vdW are close kin, so their agreement shows little. Gases are ideal, with their translation, rigid rotation, symmetry number and spin. Calculated vibrations are r²SCAN+rVV10's harmonic ones, of the whole molecule and of the surface's light atoms that it engages. A small imaginary one counts as real, and any under 50 cm⁻¹ is raised to that. Every site is taken to cover 0.2 nm², to match the calculated one, to ignore its neighbours and to trap each molecule that strikes it while it's empty. Desorption follows from that by detailed balance. “At once” marks a constant over kT/h, about 10¹³ s⁻¹, where this theory fails and no spread is given. A reaction's rate is how fast an unreacted site is converted for good, if that were its only reaction. A product can fall back until its by-product leaves, or until a further step uses it up, which is assumed to take a second. Only the time that a site spends unreacted is counted, so a rate can exceed that step's. The rate includes the wait for a molecule, so it can't exceed the collisions, and methods that all reach that limit may still differ on the barrier. Tunnelling, other conformers and a weakly bound molecule's free gliding are left out, so the spread isn't the whole error. These are single steps on an ideal face, and not rates of growth.", "celsius": [150, 250, 350, 450], "gas_pressure_Pa": 10, "log10_collisions_with_a_site_per_second": [5.3, 5.2, 5.2, 5.1], "the_whole_molecule": {"vibrations": "calculated", "entropy_of_adsorption_J_per_mol_K_at_250_C_and_1_bar": -98, "desorption": {"log10_rate_constant_per_second": {"r²SCAN+rVV10": ["at once", "at once", "at once", "at once"], "rev-vdW-DF2": ["at once", "at once", "at once", "at once"], "optB88-vdW": ["at once", "at once", "at once", "at once"], "HSE06-D3(BJ)": ["at once", "at once", "at once", "at once"]}}, "log10_share_of_sites_taken_if_it_did_not_react": {"r²SCAN+rVV10": [-8.6, -8.7, -8.8, -8.8], "rev-vdW-DF2": [-9.7, -9.6, -9.5, -9.5], "optB88-vdW": [-9.5, -9.4, -9.4, -9.3], "HSE06-D3(BJ)": [-8.9, -9.0, -9.0, -9.0], "spread": [1.1, 0.9, 0.7, 0.7]}}, "reactions": [{"equation": "MoCl₄* + H₂ → MoHCl₃* + HCl", "vibrations": "calculated", "over_its_transition_state_from_the_bound_molecule": {"log10_prefactor_per_second_at_250_C": 11.5, "arrhenius_activation_energy_eV_at_250_C": {"r²SCAN+rVV10": 1.13, "rev-vdW-DF2": 1.1, "optB88-vdW": 1.12, "HSE06-D3(BJ)": 1.11}, "log10_rate_constant_per_second": {"r²SCAN+rVV10": [-1.9, 0.7, 2.4, 3.7], "rev-vdW-DF2": [-1.5, 1.0, 2.7, 3.9], "optB88-vdW": [-1.8, 0.7, 2.5, 3.7], "HSE06-D3(BJ)": [-1.6, 0.9, 2.6, 3.8], "spread": [0.4, 0.3, 0.3, 0.2]}}, "log10_reverse_rate_constant_per_second": {"r²SCAN+rVV10": [11.8, 11.8, 11.9, 11.9], "rev-vdW-DF2": [11.4, 11.5, 11.6, 11.6], "optB88-vdW": [11.3, 11.5, 11.6, 11.6], "HSE06-D3(BJ)": [10.8, 11.0, 11.2, 11.3], "spread": [1.0, 0.8, 0.7, 0.6]}, "desorption_of_its_by_product": {"log10_prefactor_per_second_at_250_C": 14.8, "arrhenius_activation_energy_eV_at_250_C": {"r²SCAN+rVV10": 0.31, "rev-vdW-DF2": 0.19, "optB88-vdW": 0.25, "HSE06-D3(BJ)": 0.29}, "log10_rate_constant_per_second": {"r²SCAN+rVV10": [11.1, 11.8, 12.3, 12.6], "rev-vdW-DF2": [12.5, 13.0, "at once", "at once"], "optB88-vdW": [11.8, 12.4, 12.8, 13.0], "HSE06-D3(BJ)": [11.3, 12.0, 12.5, 12.8], "spread": [1.4, 1.2, null, null]}}, "log10_chance_that_a_colliding_molecule_reacts_before_it_leaves": {"r²SCAN+rVV10": [-16.5, -13.5, -11.6, -10.3], "rev-vdW-DF2": [-16.5, -13.9, -12.0, -10.7], "optB88-vdW": [-16.7, -13.9, -12.1, -10.8], "HSE06-D3(BJ)": [-15.9, -13.3, -11.6, -10.3], "spread": [0.8, 0.6, 0.5, 0.5]}, "log10_rate_per_site_per_second": {"r²SCAN+rVV10": [-11.2, -8.3, -6.5, -5.2], "rev-vdW-DF2": [-11.3, -8.6, -6.9, -5.6], "optB88-vdW": [-11.4, -8.7, -6.9, -5.6], "HSE06-D3(BJ)": [-10.7, -8.1, -6.4, -5.2], "spread": [0.7, 0.6, 0.5, 0.4]}}]}, "notes_on_the_results": {"doubts": ["The fragment is taken as given. By r²SCAN+rVV10 at 250 °C and 10 Pa it forms at 10^4.1 s⁻¹ for each site."]}, "run_times": ["r²SCAN+rVV10 relaxation, with the learned potential PET-MAD choosing the steps, 6 runs (124 to 126 atoms): 170 to 1,180 s each on 16 vCPUs (AMD EPYC, Intel Xeon).", "r²SCAN+rVV10 single point, with a search for lower electronic states, 9 runs (124 to 126 atoms): 140 to 559 s each on 16 vCPUs (AMD EPYC, Intel Xeon).", "r²SCAN+rVV10 relaxation of a molecule in the DFT code, with the learned potential PET-MAD choosing the steps, 2 runs (2 atoms): 13 s each on 8 vCPUs (AMD EPYC).", "r²SCAN+rVV10 single point of a molecule in the DFT code, with a search for lower electronic states, 2 runs (2 atoms): 18 to 28 s each on 8 vCPUs (AMD EPYC, Intel Xeon).", "search for the step's paths with the learned potential PET-MAD and D3(BJ) (126 atoms): 2,930 s on 16 vCPUs (Intel Xeon).", "first guesses at the step's saddles with the learned potential PET-MAD and D3(BJ) (126 atoms): 362 s on 16 vCPUs (Intel Xeon).", "searches for saddles and their ends with a learned potential, and not DFT, 3 runs (126 atoms): 12 to 49 s each on one shared H100.", "turning groups about their bonds, with no energies: 3 s on 4 vCPUs (Intel Xeon).", "checks of the proposed structures with the learned potential PET-MAD and D3(BJ) (126 atoms): 209 s on 8 vCPUs (Intel Xeon).", "r²SCAN+rVV10 search for saddles and their ends in the DFT code, with the learned potential PET-MAD choosing the steps (126 atoms): 13,912 s on 32 vCPUs (Intel Xeon).", "anneals by molecular dynamics, and relaxations with a learned potential, and not DFT (124 atoms): 43 s on one shared H100.", "rev-vdW-DF2 single point of a molecule in the DFT code, with a search for lower electronic states, 2 runs (2 atoms): 10 to 119 s each on 8 vCPUs (AMD EPYC, Intel Xeon).", "optB88-vdW single point of a molecule in the DFT code, with a search for lower electronic states, 2 runs (2 atoms): 10 to 119 s each on 8 vCPUs (AMD EPYC, Intel Xeon).", "HSE06-D3(BJ) single point of a molecule in the DFT code, with a search for lower electronic states, 2 runs (2 atoms): 9 to 124 s each on 8 vCPUs (AMD EPYC, Intel Xeon).", "rev-vdW-DF2 single point, with a search for lower electronic states (124 atoms): 321 s on 16 vCPUs (Intel Xeon).", "optB88-vdW single point, with a search for lower electronic states (124 atoms): 106 s on 16 vCPUs (AMD EPYC).", "HSE06-D3(BJ) single point, with a search for lower electronic states (124 atoms): 779 s on 16 vCPUs (Intel Xeon).", "rev-vdW-DF2 single points on 4 structures in the DFT code, with a search for lower electronic states (126 atoms): 1,482 s on 16 vCPUs (Intel Xeon).", "optB88-vdW single points on 4 structures in the DFT code, with a search for lower electronic states (126 atoms): 1,487 s on 16 vCPUs (Intel Xeon).", "HSE06-D3(BJ) single points on 4 structures in the DFT code, with a search for lower electronic states (126 atoms): 2,216 s on 16 vCPUs (AMD EPYC).", "r²SCAN+rVV10 force constants by finite differences in the DFT code, 6 runs (124 to 126 atoms): 392 to 2,037 s each on 16 vCPUs (AMD EPYC, Intel Xeon).", "r²SCAN+rVV10 force constants by finite differences in the DFT code, 2 runs (2 atoms): 25 to 27 s each on 8 vCPUs (AMD EPYC)."]}